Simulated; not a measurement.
{"material": "amorphous Zr₀.₇Ti₀.₃O₂ on GaN", "family": "amorphous insulators on GaN and silicon carbide", "design": {"channel": "GaN", "host": "Zr", "guest": "Ti", "share": 0.3, "nitrogen": 0}, "what": "one cell of amorphous Zr₀.₇Ti₀.₃O₂", "formula": "Ti10Zr23O66", "method": "Quenched from the melt with the learned potential PET-MAD, which also gave the vibrations, and relaxed with its cell in r²SCAN (our DFT code). The gap with vibrations is from one snapshot, so its difference from the gap at rest is noisy. A gap is at Γ. It passes over one filled level for every 20 anions, and up to as many empty ones that are spread over fewer than ten atoms. The optical permittivity is from r²SCAN in VASP.", "check_against_measurements": {"summary": "Barriers for holes were compared with 18 photoemission values from three groups, mostly of simple oxides on GaN. A change of insulator within one group's values was 0.63 eV off, against 1.03 eV for predicting no change, but among the metal oxides alone it was hardly better than predicting no change. Barriers for electrons failed the same check (1.6 eV off, no better than no change), and oxynitrides, the interface's own dipole and the other properties are unchecked.", "properties": {"barrier for holes": {"bar": "missed, with an error in a change of 0.63 eV, where 0.5 was allowed and predicting no change gives 1.03", "least_change_taken_as_resolved": "0.65 eV"}}, "failed": {"barrier for electrons": "an error in a change of 1.63 eV, against a bar of 0.50 and 1.60 for predicting no change"}}, "known_limit": "Against 12 measured cases on GaN and SiC, ten of this method's conduction edges were within about 0.8 eV, as often high as low. MgO's was about 3 eV too low, and that of an oxide of Al and Ti 1.5 eV too high. So a change in the barrier for electrons between insulators was no better than predicting none.", "caveats": ["By our own rule, a cell is partly crystallised if its cations' strongest Bragg peak is over half a perfect crystal's. Glassy ones have 0.15 to 0.4 of it, and some lie between.", "The hybrid's gaps of these glasses can miss those of real films by about 2 eV either way. Silica's is 9.9 eV against a measured 8.9 (Afanas'ev and Stesmans, 2000), and MgO's barriers on GaN are 2.3 eV for holes and 0.1 for electrons, against a measured 1.2 and 2.8 (Supardan and colleagues, 2019)."], "quench_ps": 13.8, "partly_crystallised": false, "density_g_cm3": 4.832, "optical_permittivity_zz": 4.782, "gap_ev": {"r2scan": 3.63, "hse06": 4.863, "dielectric_dependent_pbe0": 5.233, "dielectric_dependent_pbe0_with_vibrations": 4.916}, "cations": {"Ti": {"anions_around": 5.8, "median_bond_angstrom": 1.964}, "Zr": {"anions_around": 6.609, "median_bond_angstrom": 2.156}}, "largest_force_left_ev_angstrom": 0.038, "structure_from_learned_potential": {"lattice_angstrom": [[10.764, 0.0, 0.0], [0.0, 10.764, 0.0], [0.0, 0.0, 10.764]], "sites_fractional": [["O", 0.2498, 0.3684, 0.7957], ["Zr", 0.1448, 0.9108, 0.394], ["O", 0.8547, 0.7239, 0.5002], ["O", 0.5866, 0.926, 0.527], ["Zr", 0.2333, 0.4966, 0.2004], ["Zr", 0.7617, 0.8473, 0.9754], ["O", 0.2191, 0.9608, 0.5766], ["Zr", 0.9387, 0.0183, 0.8069], ["O", 0.8991, 0.3432, 0.2399], ["O", 0.7651, 0.434, 0.6923], ["Ti", 0.8141, 0.577, 0.5857], ["O", 0.3544, 0.9853, 0.8033], ["O", 0.6075, 0.9935, 0.008], ["O", 0.4537, 0.2026, 0.9501], ["O", 0.6327, 0.7222, 0.9385], ["Ti", 0.4839, 0.7983, 0.4313], ["Zr", 0.8574, 0.1826, 0.1146], ["Zr", 0.5554, 0.5432, 0.2988], ["O", 0.5237, 0.3878, 0.4157], ["Zr", 0.4267, 0.021, 0.6154], ["O", 0.7716, 0.1158, 0.2526], ["O", 0.121, 0.5694, 0.8502], ["O", 0.2946, 0.1726, 0.6514], ["Ti", 0.2939, 0.874, 0.9225], ["O", 0.008, 0.3748, 0.7856], ["O", 0.8838, 0.675, 0.0339], ["O", 0.6989, 0.2553, 0.9979], ["O", 0.8158, 0.1887, 0.7857], ["O", 0.5062, 0.476, 0.9399], ["O", 0.5456, 0.9453, 0.2743], ["O", 0.8556, 0.0493, 0.9793], ["O", 0.7345, 0.6892, 0.6944], ["Ti", 0.8502, 0.3479, 0.8376], ["O", 0.2617, 0.5759, 0.6541], ["O", 0.1775, 0.6689, 0.2674], ["O", 0.1344, 0.7474, 0.5114], ["O", 0.3435, 0.1127, 0.1901], ["O", 0.735, 0.9495, 0.7872], ["O", 0.4007, 0.6414, 0.1965], ["Zr", 0.4183, 0.4795, 0.5667], ["Zr", 0.028, 0.637, 0.3943], ["Ti", 0.2996, 0.7783, 0.1887], ["Ti", 0.143, 0.1227, 0.5972], ["O", 0.4551, 0.1223, 0.4497], ["O", 0.9366, 0.3342, 0.9974], ["O", 0.2697, 0.4727, 0.017], ["Zr", 0.3382, 0.5409, 0.8523], ["O", 0.7111, 0.5087, 0.4717], ["Zr", 0.0459, 0.2792, 0.3424], ["Zr", 0.284, 0.1702, 0.8542], ["O", 0.8749, 0.6105, 0.2765], ["O", 0.5477, 0.1933, 0.2179], ["O", 0.9281, 0.9632, 0.6303], ["O", 0.0947, 0.1189, 0.7635], ["O", 0.0936, 0.4666, 0.3478], ["O", 0.9938, 0.8237, 0.3307], ["O", 0.2763, 0.3801, 0.5093], ["Zr", 0.6489, 0.1115, 0.8663], ["Ti", 0.4957, 0.0226, 0.1392], ["O", 0.2023, 0.0258, 0.9751], ["O", 0.1971, 0.7621, 0.0426], ["O", 0.1109, 0.0958, 0.4168], ["Ti", 0.1074, 0.3996, 0.9475], ["O", 0.145, 0.8367, 0.8133], ["O", 0.6654, 0.4699, 0.1648], ["O", 0.7787, 0.8745, 0.1515], ["O", 0.5308, 0.3456, 0.6459], ["Ti", 0.6631, 0.3511, 0.5528], ["Zr", 0.7709, 0.8717, 0.6041], ["O", 0.0564, 0.276, 0.5452], ["O", 0.3373, 0.8458, 0.3556], ["O", 0.179, 0.9388, 0.2093], ["O", 0.4216, 0.4099, 0.2085], ["O", 0.0308, 0.1474, 0.1876], ["Zr", 0.5398, 0.338, 0.0618], ["O", 0.0612, 0.5085, 0.088], ["Zr", 0.6505, 0.0757, 0.3839], ["O", 0.9272, 0.84, 0.8773], ["Zr", 0.1306, 0.4263, 0.6388], ["O", 0.7183, 0.2059, 0.5009], ["O", 0.4443, 0.6253, 0.4481], ["O", 0.9864, 0.5348, 0.5684], ["O", 0.4079, 0.8204, 0.5944], ["O", 0.4869, 0.5648, 0.7253], ["Zr", 0.2402, 0.7728, 0.6636], ["Zr", 0.3936, 0.251, 0.3257], ["Zr", 0.0478, 0.7083, 0.9477], ["Zr", 0.8054, 0.7947, 0.3057], ["O", 0.623, 0.7214, 0.3401], ["Ti", 0.1833, 0.0913, 0.1312], ["O", 0.5473, 0.108, 0.7172], ["O", 0.2156, 0.2985, 0.2587], ["O", 0.348, 0.7292, 0.843], ["O", 0.1757, 0.2491, 0.9939], ["O", 0.3919, 0.8885, 0.0752], ["Zr", 0.6418, 0.5788, 0.8337], ["O", 0.7824, 0.9409, 0.4239], ["Zr", 0.8614, 0.499, 0.1165], ["O", 0.7768, 0.4842, 0.9273]]}, "structure_after_r2scan": {"lattice_angstrom": [[10.786, 0.081, -0.23], [0.081, 10.762, 0.021], [-0.23, 0.021, 10.76]], "sites_fractional": [["O", 0.2534, 0.3652, 0.7974], ["Zr", 0.1418, 0.9106, 0.3891], ["O", 0.8529, 0.7239, 0.4993], ["O", 0.5843, 0.9233, 0.5277], ["Zr", 0.2334, 0.5013, 0.2021], ["Zr", 0.7672, 0.8468, 0.9722], ["O", 0.2197, 0.9592, 0.5736], ["Zr", 0.9391, 0.0235, 0.8091], ["O", 0.8995, 0.3456, 0.2356], ["O", 0.7707, 0.4367, 0.6888], ["Ti", 0.8171, 0.5766, 0.5811], ["O", 0.3513, 0.982, 0.8046], ["O", 0.6067, 0.9913, 0.0047], ["O", 0.452, 0.1999, 0.9547], ["O", 0.6339, 0.7269, 0.9291], ["Ti", 0.4827, 0.7901, 0.4424], ["Zr", 0.8549, 0.1825, 0.1168], ["Zr", 0.5588, 0.5403, 0.3056], ["O", 0.5227, 0.3841, 0.4229], ["Zr", 0.4248, 0.0189, 0.613], ["O", 0.7792, 0.1197, 0.2598], ["O", 0.1207, 0.5651, 0.848], ["O", 0.2909, 0.1703, 0.6506], ["Ti", 0.2921, 0.8721, 0.9206], ["O", 0.0103, 0.3728, 0.7851], ["O", 0.8835, 0.6724, 0.0214], ["O", 0.6952, 0.2531, 0.0067], ["O", 0.8131, 0.192, 0.7886], ["O", 0.5082, 0.4777, 0.9405], ["O", 0.5569, 0.9505, 0.2639], ["O", 0.8497, 0.0506, 0.9802], ["O", 0.7399, 0.6878, 0.6932], ["Ti", 0.8537, 0.3493, 0.8357], ["O", 0.2596, 0.574, 0.6576], ["O", 0.176, 0.6748, 0.2669], ["O", 0.1385, 0.7466, 0.5062], ["O", 0.3423, 0.1139, 0.1857], ["O", 0.7365, 0.9516, 0.7866], ["O", 0.3992, 0.6421, 0.202], ["Zr", 0.4166, 0.4739, 0.5711], ["Zr", 0.0272, 0.6396, 0.3914], ["Ti", 0.2997, 0.7802, 0.1898], ["Ti", 0.1391, 0.1208, 0.595], ["O", 0.4535, 0.1212, 0.4489], ["O", 0.9391, 0.3327, 0.9959], ["O", 0.271, 0.4718, 0.0197], ["Zr", 0.3385, 0.5386, 0.8556], ["O", 0.7113, 0.5061, 0.4657], ["Zr", 0.0504, 0.2823, 0.3397], ["Zr", 0.2841, 0.1677, 0.8534], ["O", 0.8713, 0.6171, 0.2695], ["O", 0.5486, 0.1943, 0.2197], ["O", 0.9264, 0.9603, 0.637], ["O", 0.0925, 0.1208, 0.759], ["O", 0.0925, 0.4712, 0.3433], ["O", 0.9869, 0.828, 0.3314], ["O", 0.2722, 0.3809, 0.5141], ["Zr", 0.6497, 0.1122, 0.8703], ["Ti", 0.496, 0.0247, 0.1306], ["O", 0.195, 0.0227, 0.9689], ["O", 0.1984, 0.76, 0.0416], ["O", 0.1049, 0.0953, 0.4143], ["Ti", 0.1086, 0.3994, 0.9485], ["O", 0.1451, 0.8308, 0.8082], ["O", 0.6645, 0.4716, 0.1683], ["O", 0.7809, 0.8718, 0.1489], ["O", 0.5396, 0.3462, 0.654], ["Ti", 0.6642, 0.3504, 0.5548], ["Zr", 0.769, 0.8707, 0.6082], ["O", 0.0564, 0.2777, 0.5408], ["O", 0.3429, 0.8474, 0.3582], ["O", 0.1783, 0.9391, 0.2077], ["O", 0.4247, 0.4116, 0.2106], ["O", 0.0359, 0.1528, 0.1828], ["Zr", 0.5392, 0.3417, 0.065], ["O", 0.0622, 0.5093, 0.0853], ["Zr", 0.6514, 0.0787, 0.3808], ["O", 0.9349, 0.8487, 0.8846], ["Zr", 0.1316, 0.4251, 0.6412], ["O", 0.7156, 0.2023, 0.5089], ["O", 0.4457, 0.619, 0.4539], ["O", 0.9874, 0.5355, 0.5646], ["O", 0.4105, 0.8172, 0.6023], ["O", 0.483, 0.5666, 0.7259], ["Zr", 0.2421, 0.7711, 0.6631], ["Zr", 0.3963, 0.2498, 0.3216], ["Zr", 0.0491, 0.7052, 0.9442], ["Zr", 0.7957, 0.7986, 0.3084], ["O", 0.6188, 0.7212, 0.3461], ["Ti", 0.1826, 0.0909, 0.1242], ["O", 0.54, 0.1051, 0.7226], ["O", 0.2193, 0.3053, 0.2611], ["O", 0.3488, 0.726, 0.8477], ["O", 0.179, 0.2471, 0.9924], ["O", 0.3896, 0.8889, 0.0773], ["Zr", 0.6415, 0.5819, 0.8291], ["O", 0.7797, 0.9426, 0.4285], ["Zr", 0.859, 0.5011, 0.1143], ["O", 0.7713, 0.4782, 0.9271]]}, "run_times": ["r²SCAN and HSE06 on the channel's crystal in our DFT code (4 atoms): 11 s on 16 vCPUs (Intel Xeon).", "melt, quench and vibrations of the glass with PET-MAD, 6 runs (99 atoms): 1,515 to 1,631 s each on 4 vCPUs (AMD EPYC).", "r²SCAN relaxation of the glass in our DFT code, 6 runs (99 atoms): 95 to 451 s each on 16 vCPUs (AMD EPYC, Intel Xeon).", "levels of the glass in our DFT code, once with HSE06 and twice with dielectric-dependent PBE0, 6 runs (99 atoms): 178 to 382 s each on 16 vCPUs (AMD EPYC, Intel Xeon).", "melt and quench of the insulator on the channel with PET-MAD, 10 runs (285 atoms): 731 to 1,541 s each on 16 vCPUs (AMD EPYC, Intel Xeon).", "r²SCAN relaxation of the stack in our DFT code, 10 runs (375 atoms): 369 to 845 s each on 16 vCPUs (AMD EPYC, Intel Xeon)."]}